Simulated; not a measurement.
{"formula": "(H3O)LiSO4", "space_group": "Pna2_1", "property": "point defect", "of": {"defect": "Eu on Li's site"}, "method": {"name": "r²SCAN supercell at one k-point, searched from several starting structures in PBEsol, corrected for its size, and set against HSE06's band edges", "program": "VASP 6.6.1, with our DFT code for the band edges and the permittivity, and pydefect 0.10.1 for the correction", "known_error": "Levels of a 4f shell weren't checked against measurement, but in r²SCAN Eu's lay 1.1 and 2.9 eV nearer the valence band, in two crystals, than an empirical model of spectra puts them; formation energies were 0.5 eV off for Schottky and Frenkel pairs, nearly all in halides, and a like calculation of neutral oxygen vacancies was 0.8 eV off."}, "notes": ["Charges from +4 to 0 were calculated, in a supercell of 80 atoms whose images lie 10.1 Å apart. There, at one mean-value k-point, away from Γ, VASP relaxed 18 defect structures with PBEsol, and then, with r²SCAN, the best at each charge that the defect held. A relaxation stops, often at its first step in the second functional, once it is predicted to gain under 4 meV more in the first or 8 meV in the second, and that gain is counted. One that runs out of steps may have up to 50 meV left. The size correction (after Kumagai and Oba) uses a static permittivity of 5.0 to 6.6 by axis.", "The remaining notes are on the crystal's structure and ground state.", "The gap in r²SCAN is typically 20 to 30% too narrow, by our tests."], "caution": "Some of these results are doubtful; see the notes after them.", "structure": {"cell": {"a": 8.425, "b": 8.345, "c": 5.622}, "sites": [["Li", "4a", 0.1989, 0.0825, 0], ["H", "4a", 0.01, 0.1793, 0.4846], ["H", "4a", 0.0926, 0.6471, 0.923], ["H", "4a", 0.1003, 0.3388, 0.3594], ["S", "4a", 0.1891, 0.9361, 0.5024], ["O", "4a", 0.0133, 0.2995, 0.4678], ["O", "4a", 0.0221, 0.9887, 0.5301], ["O", "4a", 0.1984, 0.7753, 0.4032], ["O", "4a", 0.2319, 0.554, 0.8396], ["O", "4a", 0.2322, 0.4427, 0.2392]], "relaxed_in": "r²SCAN", "starting_structure": "a calculated one from the Materials Cloud three-dimensional crystals database, as copied in the data set Massive Atomic Diversity"}, "values": {"host_band_gap_eV": 7.69, "stable_charges": [2, 1, 0], "further_charges_may_be_stable": true, "transition_levels": [{"charges": "+2/+1", "above_valence_band_eV": 2.4, "below_conduction_band_eV": 5.29}, {"charges": "+1/0", "above_valence_band_eV": 6.99, "below_conduction_band_eV": 0.71}], "formation_energy_with_fermi_level_at_valence_band_top_eV": {"+3": -2.5, "+2": -3.2, "+1": -0.8, "0": 6.18}, "formation_energy_with_fermi_level_in_mid_gap_eV": 3.04, "growth_for_these_energies": {"favours_the_defect": "most", "chemical_potentials_from_elements_at_0_K_eV": {"Eu": -7.36, "Li": -3.57}, "in_equilibrium_with": ["the phases into which the crystal would decompose, in its place", "H₂ gas at 1000 K and 1 bar", "solid (H₅O₂)₂(SO₄) from the Materials Project", "solid (H₃O)HSO₄ from the Materials Project", "solid Li₂SO₄ from the Materials Project", "solid LiEu₃(SO₄)₄ (structure by analogy)"]}, "unpaired_electrons": {"+2": 6, "+1": 7, "0": 8}, "capture_of_a_carrier": {"charge_before": 2, "captures": "electron", "zero_phonon_line_eV": 5.29, "relaxation_energy_eV": 1.16, "mean_phonon_energy_meV": 94, "huang_rhys_factor": null, "classical_barrier_to_nonradiative_capture_eV": 3.71, "emission_peak_if_radiative_eV": 4.14, "emission_width_at_300_K_eV": 0.8}}, "ground_state": {"method": "r²SCAN", "program": "our DFT code", "energy_above_hull_meV_per_atom": 10, "magnetic_order": "none"}, "notes_on_the_results": {"notes": ["Aligned by the mean electrostatic potential, HSE06's valence-band top lies 0.85 eV below r²SCAN's, and its conduction-band bottom 0.37 eV above r²SCAN's, whose gap is 6.46 eV with the supercell's settings. Unless it is said below, a deep level stays put while those edges move, so its depth changes by that edge's shift.", "At a charge of +2, with six unpaired electrons and 97% of the atoms' spin on one Eu, it has 7 O at 2.28 to 2.59 Å, where Li had 4 O at 1.91 to 2.01 Å, and lies 0.6 Å off the site. At a charge of +1, with seven unpaired electrons and 99% of the atoms' spin on one Eu, it has 7 O at 2.39 to 2.83 Å, where Li had 4 O at 1.91 to 2.01 Å, and lies 0.6 Å off the site. At a charge of 0, with eight unpaired electrons and 98% of the atoms' spin on one Eu, it has 6 O at 2.44 to 2.70 Å and 1 H at 2.96 Å, where Li had 4 O at 1.91 to 2.01 Å and 1 H at 3.06 Å, and lies 0.8 Å off the site, and 2 O atoms have moved 0.7 Å away from the defect's site.", "These energies put the crystal 10 meV per atom above its competing phases of other formulas, which is within the functional's error, so it is taken as level with them, which narrows the chemical potentials' range or fixes them.", "At a charge of +2 the defect can capture an electron from the conduction-band bottom, which frees 5.29 eV. The atoms then move, by 3.3 amu^½ Å in mass-weighted distance, and give 1.16 eV to phonons, so the emission peaks at 4.14 eV. Of that relaxation, 0.51 eV is the correction for the cell's size, mostly for the ions' polarisation beyond it. The motion and its forces are only those within the cell. By the forces that set off that motion, the phonons' mean energy is 94 meV, and so the Huang–Rhys factor is 12. That makes the band 0.77 eV wide at half its height in the cold, and 0.80 eV at 300 K. The two states' parabolas cross 3.7 eV up, which is the classical barrier to capture without light. Any error in HSE06's gap passes into these energies. Stiff modes rule the phonons' mean energy, and far softer ones the atoms' motion, so that Huang–Rhys factor can't be trusted. This isn't the light of a transition within Eu's own d or f shells, which wasn't calculated. The electron is taken from its band's edge, though by this method it first traps itself in this crystal, by 2.60 eV, which would lower the zero-phonon line by as much. In our tests in GaN, this method's emission peaks were 0.15 to 0.9 eV too low.", "At a charge of +2 at least one starting structure didn't settle, or rearranged the whole cell, and is left out. Where Eu has a partly filled d or f shell, its levels are less sure, since r²SCAN misplaces such a shell. Spin–orbit coupling is left out, though it is strong in the f shell of Eu. No run was made at a negative charge, since the search stops where PBEsol shows no level of the defect's own for more electrons, so such a state isn't ruled out.", "H₂ and O₂ are taken as no richer than at 1000 K and 1 bar, and all else is at 0 K. With the Fermi level less than 1.60 eV above the valence-band top its energy is below zero, so it would form until it had pushed the Fermi level back. The supercell's shape and volume were held, and the strain around this Eu reaches its images, so the formation energies may be too high or too low.", "At a charge of +3, where it isn't stable, the last carriers may be the band's own, which only so small a cell holds near the defect. The size correction reaches 2.6 eV, so the energy at a charge of +3 and +2 is less sure. Each charge's spin was set by Hund's rule. Only the nearest neighbours are listed, so longer bonds may be left out. HSE06 often makes so wide a gap too narrow, by a few tenths of an eV or, in the widest, by over 2 eV, so levels may lie further from one edge or both than is given, and one just inside the true gap may be missed. The edges' error also passes into the formation energies of charged states, and of those with a shallow or localised carrier."]}, "run_times": {"this_property": ["Our DFT code, r²SCAN single point, 2 runs (40 atoms): 11 s (24 k-points) and 45 s (120 k-points) on 4 vCPUs (Intel Xeon 6975P-C).", "Our DFT code, HSE06 single point (40 atoms, 16 k-points): 60 s on 16 vCPUs (AMD EPYC).", "Our DFT code, r²SCAN single point with band energies (40 atoms, 54 k-points, bands at 4 k-points): 14 s on 16 vCPUs (AMD EPYC).", "Our DFT code, r²SCAN DFPT Γ-point phonons, permittivity and Born charges with their ground state (40 atoms, 24 k-points, further k-points of its own for the field's response): 3.0 min on 4 vCPUs (AMD EPYC 9R45).", "pydefect, finite-size charge corrections, 18 runs: 1 to 4 s each on 4 vCPUs, summing to 46 s.", "Its runs, timed or not, include those on the perfect crystal, and any on an element, but not those behind its hull of competing phases."]}}